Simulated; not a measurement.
{"formula": "GdNi2B2C", "space_group": "I4/mmm", "property": "plasma frequency and Fermi velocity", "method": {"name": "r²SCAN", "program": "The DFT code and BoltzTraP2 26.3.1", "known_error": "In our tests on 28 metals, its plasma frequencies missed the measured ones by 13% in the median and were mostly too high, most of all in the magnets Fe and FeSn, at 1.7 and 2.6 times the measured."}, "notes": ["BoltzTraP2 interpolated the bands from 712 irreducible k-points. The sums over the Fermi surface are at 300 K, without spin–orbit coupling. The plasma frequency is Drude's, unscreened. All electrons are taken to have one mean free path λ, which isn't calculated. Correlations that make electrons heavier are left out.", "These are the figures of the magnetic order that is given, and can change much with that order.", "The remaining notes are on the crystal's structure and ground state.", "r²SCAN can choose the wrong magnetic order in a metal."], "caution": "The crystal's structure or ground state is in some doubt; see the notes after the results.", "values": {"plasma_frequency_eV": 4.67, "rms_fermi_velocity_1e5_m_per_s": 4.75, "resistivity_times_mean_free_path_1e-16_ohm_m2": 11.4, "lowest_plasma_frequency_eV": 4.08, "highest_plasma_frequency_eV": 4.94, "resistivity_times_mean_free_path_along_best_axis_1e-16_ohm_m2": 10.5, "resistivity_times_mean_free_path_along_worst_axis_1e-16_ohm_m2": 13.9, "spin_polarisation_of_current_percent": 21}, "structure": {"cell": {"a": 3.566, "c": 10.261}, "sites": [["Gd", "2a", 0, 0, 0], ["Ni", "4d", 0, 0.5, 0.25], ["B", "4e", 0, 0, 0.3544], ["C", "2b", 0, 0, 0.5]], "relaxed_in": "r²SCAN", "starting_structure": "a calculated one from the Materials Project"}, "ground_state": {"method": "r²SCAN", "program": "dft", "energy_above_hull_meV_per_atom": 0, "magnetic_order": "ferromagnetic", "kind_of_order_is_decided_in_this_method": false}, "notes_on_the_results": {"notes": ["The plasma frequency is 4.94 eV in the ab plane and 4.08 along c, with a root mean square of 4.67.", "The resistivity times λ is 10.5 × 10⁻¹⁶ Ω m² in the ab plane and 13.9 along c, with a harmonic mean of 11.4.", "The mean plasma frequency is 3.64 eV for the majority spin and 2.93 eV for the minority spin, which add in squares. In these sums the two spins have 0.21 and 0.19 states per eV and atom, with root-mean-square velocities of 5.09 and 4.33 × 10⁵ m/s. With one relaxation time, the current's spin polarisation is 21%, in favour of the majority spin.", "The remaining notes are on the crystal's structure and ground state.", "The magnetic order is undecided, since the lowest states are too close to rank with confidence."]}, "run_times": {"this_property": ["r²SCAN single point with band energies (6 atoms, 1,600 k-points, bands at 108 k-points, spin-polarised): 23 s on 4 vCPUs (AMD EPYC).", "r²SCAN single point with band energies, 4 runs (6 atoms, 1,600 k-points, spin-polarised): from 10 s (bands at 320 k-points) to 22 s (bands at 712 k-points) on 16 vCPUs (AMD EPYC), summing to 61 s.", "BoltzTraP2, band interpolation and Boltzmann transport, 3 runs (6 atoms, 9 bands): from 11 s (108 irreducible k-points) to 12 s (712 irreducible k-points) on 4 vCPUs (AMD EPYC), summing to 35 s.", "Together these used 20 vCPU-minutes."]}}